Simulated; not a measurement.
{"title": "H₂O(g) → OH* + H*, at an adatom and the nearest rest atom (bare Al and bare N) on AlN(000-1)-2×2 with Al adatoms", "sort": "dissociative adsorption", "process": "epitaxy on AlN from the vapour, or its doping, pretreatment or contamination", "equation": "H₂O(g) → OH* + H*", "surface": "AlN(000-1)-2×2 with Al adatoms: the face that ends in N, with one adatom over a hollow and one rest atom in each 2×2 unit. It is clean. The site is an adatom and the nearest rest atom (Al and N), which are bare. In the equation, * marks a group on the surface.", "molecules": ["water"], "series": [{"series": "dissociative adsorption, as the crystal changes (reaction: H₂O(g) → OH* + H*; face: (000-1)-2×2 with metal adatoms; cover of the other sites: none; site: an adatom and the nearest rest atom)", "what_changes": "the crystal", "here": "AlN, at an adatom and the nearest rest atom (bare Al and bare N)"}, {"series": "dissociative adsorption, as the face changes (reaction: H₂O(g) → OH* + H*; crystal: AlN; cover of the other sites: none)", "what_changes": "the face", "here": "(000-1)-2×2 with metal adatoms, at an adatom and the nearest rest atom (bare Al and bare N)"}, {"series": "dissociative adsorption, as the reaction changes (crystal: AlN; face: (000-1)-2×2 with metal adatoms; cover of the other sites: none; at an adatom and the nearest rest atom (bare Al and bare N))", "what_changes": "the reaction", "here": "H₂O(g) → OH* + H*"}], "method": {"slab": "The slab has 8 atomic layers, and was built at the bulk's r²SCAN+rVV10 lattice constants. Its lowest two layers are held, as is the underside's ending of H on three dangling bonds in four and NH₃ on the fourth. The top's reconstruction and cover were chosen, and weren't tested against others. For this record DFT relaxed all but the 45 held atoms of the slab's 120 (Al₅₁N₅₁H₁₈), in a periodic cell of 10.75 by 10.75 Å at 120° (1.00 nm²) that is 27.5 Å high.", "dft": "Plane-wave PAW DFT in our DFT code, with a cutoff of 540 eV (around which the plane waves fade out), a 2×2 mesh of k-points shifted from Γ by 0.5 and 0.5 of a step, Gaussian smearing of 0.02 eV and a dipole correction. Each gas is one molecule in a box, at the same cutoff. Structures were converged on r²SCAN+rVV10's own forces, to 0.03 eV/Å unless a doubt says otherwise, by our optimiser, in which a learned potential only chooses the next point. Each energy is then a single point with a search for lower electronic states, magnetic ones included. The values in HSE06-D3(BJ), rev-vdW-DF2, RPBE and ωB97M-V are such single points on r²SCAN+rVV10's structures, and not those methods' own minima or saddles. RPBE has no dispersion term, so can put a state that dispersion binds, as it does a large adsorbed molecule, far too high.", "search": "Paths were searched with the potential PET-MAD (PET-MAD-S 1.6, learned from r²SCAN without spin), with D3(BJ) added. From 2 choices of reacting atoms it relaxed 96 poses with the bonds half made, tried to climb from 5 of them to saddles, and drove the bonds from 10 other starts, and found 7 paths, repeats included. The choices were of these sorts: OH goes to the Al adatom and H to the N rest atom; OH goes to the N rest atom and H to the Al adatom. One of the lowest paths was then tried in DFT. Each saddle has a negative curvature in DFT, and was followed down on both sides. A lower path, or another reaction altogether, may exist. Any barrier between the gas and the path's start wasn't searched for in DFT.", "zero_point_terms": "They are harmonic, from the vibrations of 11 atoms at and around the reacting bonds, with all the others held. Each is for r²SCAN+rVV10's own states, and needn't suit a method whose value is between others.", "warnings": "The optimiser's points go through the program's interface for dynamics, which can warn of a trajectory's energy whenever the search jumps to an unrelated structure. A real change of electronic state at a given structure shows against its single point, and is then listed as a doubt."}, "known_errors": ["This sort of step missed our check against measurements. Against 3 measured activation energies of hydrides' and HCl's sticking on Si(001) and Ge(001), with zero-point terms added and the lowest of our mechanisms for each, r²SCAN+rVV10 was off by 0.33 eV on average (98% of their mean size), and too low in each. On the same structures the error was 0.26 eV (77%) in HSE06-D3(BJ), 0.21 eV (62%) in rev-vdW-DF2, 0.19 eV (57%) in RPBE. An apparent activation energy of sticking is only a rough measure of the saddle's energy from the gas.", "In 94 random steps of this kind, a second search with two to four times the tries found a path more than 0.1 eV lower, or one with no barrier, in 6, where barriers averaged 1.0 eV. Six slower ones hadn't ended, and neither search can find a mechanism that wasn't among its routes.", "On our structures, mostly of non-metals, VASP's single points repeated 133 of r²SCAN+rVV10's barriers to 0.008 eV on average (1% of their mean size), and 159 reaction energies to 0.012 eV (1%). A finer k-mesh moved such values by under 0.01 eV on average (under 1%), and by 0.17 eV at most.", "Energies are electronic ones, extrapolated to no smearing, with no zero-point, thermal or entropy terms and no spin–orbit coupling. They hold for this slab and coverage, and the slab's size wasn't varied for this case."], "reacting_bonds": {"site_and_mechanism": "OH goes to the Al adatom and H to the N rest atom", "bonds_to_form": ["O121–Al119", "H122–N4"], "bonds_to_break": ["O121–H122"]}, "outcome": "One saddle was found on the path.", "values": [{"quantity": "barrier", "definition": "The energy of the saddle less that of the path's start.", "eV": {"r²SCAN+rVV10": 0.05, "HSE06-D3(BJ)": 0.06, "rev-vdW-DF2": -0.03, "RPBE": 0.05, "ωB97M-V": 0.1}, "agreement": "The slab's 4 methods with dispersion lie on both sides of zero, and span 0.13 eV.", "zero_point_term_to_add_eV": {"r²SCAN+rVV10": -0.06}}, {"quantity": "saddle's energy from the gas", "definition": "The energy of the saddle less that of the reactants apart. It's negative where the saddle lies below the gas's level.", "eV": {"r²SCAN+rVV10": -1.46, "HSE06-D3(BJ)": -1.43, "rev-vdW-DF2": -1.34, "RPBE": -0.96, "ωB97M-V": -1.42}, "agreement": "The slab's 4 methods with dispersion agree on the sign, and span 0.12 eV, or 8% of r²SCAN+rVV10's value. RPBE, without dispersion, has the same sign as r²SCAN+rVV10.", "zero_point_term_to_add_eV": {"r²SCAN+rVV10": 0.04}}, {"quantity": "reverse barrier", "definition": "The energy of the saddle less that of the path's end.", "eV": {"r²SCAN+rVV10": 2.33, "HSE06-D3(BJ)": 2.37, "rev-vdW-DF2": 2.19, "RPBE": 2.37, "ωB97M-V": 2.43}, "agreement": "The slab's 4 methods with dispersion span 0.24 eV, or 10% of r²SCAN+rVV10's value.", "zero_point_term_to_add_eV": {"r²SCAN+rVV10": -0.04}}, {"quantity": "largest rise", "definition": "Each method's own largest rise from one state to a later one, between the reactants and the products, among the states that it calculated. In r²SCAN+rVV10 it's from the path's start to the saddle.", "eV": {"r²SCAN+rVV10": 0.05, "HSE06-D3(BJ)": 0.06, "rev-vdW-DF2": 0.0, "RPBE": 0.05, "ωB97M-V": 0.1}, "agreement": "The slab's 4 methods with dispersion span 0.10 eV.", "zero_point_term_to_add_eV": {"r²SCAN+rVV10": -0.06}}, {"quantity": "adsorption energy", "definition": "The energy of the path's start less that of the reactants apart. It's negative where the gas binds, before it reacts. Only places near the reacting sites were searched.", "eV": {"r²SCAN+rVV10": -1.51, "HSE06-D3(BJ)": -1.49, "rev-vdW-DF2": -1.31, "RPBE": -1.01, "ωB97M-V": -1.52}, "agreement": "The slab's 4 methods with dispersion agree on the sign, and span 0.21 eV, or 14% of r²SCAN+rVV10's value. RPBE, without dispersion, has the same sign as r²SCAN+rVV10.", "zero_point_term_to_add_eV": {"r²SCAN+rVV10": 0.1}}, {"quantity": "reaction energy", "definition": "The energy of the path's end less that of the reactants apart. It's negative where the step releases energy. The product is the minimum in which this path ends, and may not be the lowest.", "eV": {"r²SCAN+rVV10": -3.79, "HSE06-D3(BJ)": -3.81, "rev-vdW-DF2": -3.54, "RPBE": -3.33, "ωB97M-V": -3.85}, "agreement": "The slab's 4 methods with dispersion agree on the sign, and span 0.31 eV, or 8% of r²SCAN+rVV10's value. RPBE, without dispersion, has the same sign as r²SCAN+rVV10.", "zero_point_term_to_add_eV": {"r²SCAN+rVV10": 0.08}}], "rate_constants": {"about": "log₁₀ of rates in s⁻¹ over one saddle at one site, by harmonic transition-state theory. Each takes its method's energies, and r²SCAN+rVV10's quantum vibrations of the atoms that the zero-point terms cover, with those under 50 cm⁻¹ raised to that. The spread is that of the methods with dispersion. It isn't the whole error, since tunnelling, other paths, anharmonic motion and the other atoms' entropy are left out. None is given where a barrier is too low for the theory, or from a molecule that the method binds by under 3kT. They haven't been checked against measurements, and aren't rates of growth or etching.", "tables": [{"of": "From the path's start over the saddle. The molecule can desorb instead, so this doesn't rank gases by how readily they react.", "rates": [{"celsius": 1100, "log10_per_second": {"r²SCAN+rVV10": null, "HSE06-D3(BJ)": null, "rev-vdW-DF2": null, "RPBE": null, "ωB97M-V": 11.3}}, {"celsius": 1350, "log10_per_second": {"r²SCAN+rVV10": null, "HSE06-D3(BJ)": null, "rev-vdW-DF2": null, "RPBE": null, "ωB97M-V": 11.4}}, {"celsius": 1600, "log10_per_second": {"r²SCAN+rVV10": null, "HSE06-D3(BJ)": null, "rev-vdW-DF2": null, "RPBE": null, "ωB97M-V": 11.4}}]}, {"of": "Backwards from the path's end over the saddle.", "rates": [{"celsius": 1100, "log10_per_second": {"r²SCAN+rVV10": 3.5, "HSE06-D3(BJ)": 3.4, "rev-vdW-DF2": 4.0, "RPBE": 3.4, "ωB97M-V": 3.2}, "spread_in_decades": 0.8}, {"celsius": 1350, "log10_per_second": {"r²SCAN+rVV10": 4.8, "HSE06-D3(BJ)": 4.7, "rev-vdW-DF2": 5.3, "RPBE": 4.7, "ωB97M-V": 4.5}, "spread_in_decades": 0.8}, {"celsius": 1600, "log10_per_second": {"r²SCAN+rVV10": 5.8, "HSE06-D3(BJ)": 5.7, "rev-vdW-DF2": 6.1, "RPBE": 5.7, "ωB97M-V": 5.5}, "spread_in_decades": 0.6}]}]}, "states": {"about": "All of these are r²SCAN+rVV10's, unless a key names another method. An atom's number is its place in the cell, and a bonded neighbour is any atom within about 1.3 times the sum of the covalent radii, which at a saddle can be a mere contact. Energies count from the surface before the step, with any arriving gas far away. An imaginary wavenumber is from DFT's curvature along a direction that the optimiser's model gave, so its size is a lower limit. Stiff vibrations are the harmonic ones above 1300 cm⁻¹, of the atoms around the reacting bonds alone. A slab's gap and edges are those of the whole thin slab at its k-points, surface states and underside included, so they aren't the material's own. Those points omit Γ, so they can overstate even the slab's gap, and serve only to compare states. Where a molecule has no bound empty level, its LUMO is a state of its box. The dipole is the whole cell's, and is positive where its positive end is on top.", "in_order": [{"state": "the surface before the step", "is": "a minimum", "bonded_neighbours_Å": {"N4": "Al16 1.78, Al18 1.78, Al13 1.78", "Al119": "N10 1.86, N5 1.86, N8 1.86"}, "bader_charges_e": {"N4": -2.45, "Al119": 2.3}, "gap_eV": {"r²SCAN+rVV10": 1.76, "HSE06-D3(BJ)": 2.37}, "band_edges_from_the_vacuum_eV": {"r²SCAN+rVV10": {"highest_filled": -4.38, "lowest_empty": -2.61}, "HSE06-D3(BJ)": {"highest_filled": -4.71, "lowest_empty": -2.34}}, "dipole_e_Å": 0.97}, {"state": "the arriving gas", "is": "a molecule of H₂O", "lengths_Å": {"O121–H122": 0.96}, "stiff_vibrations_per_cm": [1642, 3812, 3915], "bonded_neighbours_Å": {"O121": "H122 0.96, H123 0.96", "H122": "O121 0.96"}, "bader_charges_e": {"O121": -1.14, "H122": 0.57}, "homo_lumo_gap_eV": {"r²SCAN+rVV10": 7.22, "HSE06-D3(BJ)": 7.97}}, {"state": "the path's start", "is": "a minimum", "energy_eV": -1.51, "lengths_Å": {"O121–Al119": 1.93, "H122–N4": 3.38, "O121–H122": 0.98}, "stiff_vibrations_per_cm": [1622, 3606, 3665], "bonded_neighbours_Å": {"N4": "Al16 1.79, Al13 1.79, Al18 1.79", "Al119": "N10 1.87, N8 1.88, N5 1.88, O121 1.93", "O121": "H122 0.98, H123 0.98, Al119 1.93", "H122": "O121 0.98"}, "bader_charges_e": {"N4": -2.45, "Al119": 2.48, "O121": -1.3, "H122": 0.64, "sum over the atoms from the gas": -0.03}, "gap_eV": {"r²SCAN+rVV10": 1.69, "HSE06-D3(BJ)": 2.3}, "dipole_e_Å": 1.21}, {"state": "the saddle", "is": "a saddle", "energy_eV": -1.46, "lengths_Å": {"O121–Al119": 1.96, "H122–N4": 1.71, "O121–H122": 1.09}, "angles_deg": {"H122–O121–Al119": 99, "O121–H122–N4": 166}, "imaginary_wavenumber_per_cm": 140, "stiff_vibrations_per_cm": [1631, 1755, 3765], "bonded_neighbours_Å": {"N4": "Al18 1.82, Al16 1.82, Al13 1.82", "Al119": "N8 1.88, N5 1.89, N10 1.96, O121 1.96", "O121": "H123 0.97, H122 1.09, Al119 1.96", "H122": "O121 1.09"}, "bader_charges_e": {"N4": -2.38, "Al119": 2.45, "O121": -1.31, "H122": 0.6, "sum over the atoms from the gas": -0.12}, "gap_eV": {"r²SCAN+rVV10": 1.75, "HSE06-D3(BJ)": 2.37}, "dipole_e_Å": 1.05}, {"state": "the path's end", "is": "a minimum", "energy_eV": -3.79, "lengths_Å": {"O121–Al119": 1.7, "H122–N4": 1.02, "O121–H122": 3.94}, "stiff_vibrations_per_cm": [3449, 3922], "bonded_neighbours_Å": {"N4": "H122 1.02, Al16 1.86, Al13 1.86, Al18 1.89", "Al119": "O121 1.70, N10 1.96, N8 1.97, N5 1.99", "O121": "H123 0.96, Al119 1.70", "H122": "N4 1.02"}, "bader_charges_e": {"N4": -2.06, "Al119": 2.51, "O121": -1.45, "H122": 0.37, "sum over the atoms from the gas": -0.5}, "gap_eV": {"r²SCAN+rVV10": 1.76, "HSE06-D3(BJ)": 2.44}, "dipole_e_Å": 0.64}]}, "structures": {"about": "Positions in Å of the reacting groups and the atoms that hold them, with the vacuum along +z. The slab is periodic in its plane, so two bonded atoms may be printed a cell apart. The minima and saddles are r²SCAN+rVV10's.", "the path's start": "N4 4.47 1.57 16.28; N5 1.85 3.20 16.42; N8 4.36 4.65 16.42; N10 1.86 6.09 16.45; Al13 3.64 0.11 15.68; Al16 6.15 1.55 15.68; Al18 3.63 3.02 15.66; Al119 2.70 4.64 17.29; O121 3.16 3.85 18.99; H122 4.12 3.72 18.86; H123 2.78 2.96 18.86", "the saddle": "N4 4.44 1.63 16.37; N5 1.85 3.18 16.33; N8 4.38 4.64 16.33; N10 1.89 6.04 16.51; Al13 3.64 0.12 15.72; Al16 6.14 1.57 15.72; Al18 3.62 3.04 15.56; Al119 2.79 4.50 17.32; O121 3.55 3.15 18.52; H122 4.01 2.49 17.78; H123 2.87 2.58 18.91", "the path's end": "N4 4.47 1.57 16.26; N5 1.86 3.21 16.42; N8 4.35 4.64 16.43; N10 1.86 6.09 16.43; Al13 3.60 0.04 15.65; Al16 6.22 1.56 15.65; Al18 3.57 3.12 15.66; Al119 2.69 4.67 17.49; O121 2.80 4.61 19.19; H122 4.46 1.59 17.28; H123 2.03 4.65 19.75"}, "run_times": ["relaxations with the learned potential PET-MAD and D3(BJ) (120 atoms): 26 s on 8 vCPUs (Intel Xeon).", "search for the step's paths with the learned potential PET-MAD and D3(BJ) (123 atoms): 2,581 s on 16 vCPUs (AMD EPYC).", "r²SCAN+rVV10 relaxation in our DFT code, with the learned potential PET-MAD choosing the steps, 2 runs (120 to 123 atoms): 75 to 102 s each on 16 vCPUs (AMD EPYC, Intel Xeon).", "r²SCAN+rVV10 single point in our DFT code, with a search for lower electronic states, 5 runs (120 to 123 atoms): 68 to 287 s each on 16 vCPUs (AMD EPYC, Intel Xeon).", "r²SCAN+rVV10 relaxation of a molecule in our DFT code, with the learned potential PET-MAD choosing the steps (3 atoms): 17 s on 8 vCPUs (AMD EPYC).", "r²SCAN+rVV10 single point of a molecule in our DFT code, with a search for lower electronic states (3 atoms): 13 s on 8 vCPUs (AMD EPYC).", "r²SCAN+rVV10 search for saddles and their ends in our DFT code, with the learned potential PET-MAD choosing the steps (123 atoms): 556 s on 16 vCPUs (AMD EPYC).", "rev-vdW-DF2 single point of a molecule in our DFT code, with a search for lower electronic states (3 atoms): 9 s on 8 vCPUs (AMD EPYC).", "RPBE single point of a molecule in our DFT code, with a search for lower electronic states (3 atoms): 5 s on 8 vCPUs (AMD EPYC).", "HSE06-D3(BJ) single point of a molecule in our DFT code, with a search for lower electronic states (3 atoms): 10 s on 8 vCPUs (AMD EPYC).", "ωB97M-V single point of a molecule in our DFT code, with a search for lower electronic states (3 atoms): 30 s on 8 vCPUs (AMD EPYC).", "rev-vdW-DF2 single point in our DFT code, with a search for lower electronic states (120 atoms): 129 s on 16 vCPUs (Intel Xeon).", "RPBE single point in our DFT code, with a search for lower electronic states (120 atoms): 113 s on 16 vCPUs (Intel Xeon).", "HSE06-D3(BJ) single point in our DFT code, with a search for lower electronic states (120 atoms): 19 s on one H100.", "ωB97M-V single point in our DFT code, with a search for lower electronic states (120 atoms): 42 s on one H100.", "rev-vdW-DF2 single points on 3 structures in our DFT code, with a search for lower electronic states (123 atoms): 205 s on 16 vCPUs (AMD EPYC).", "RPBE single points on 3 structures in our DFT code, with a search for lower electronic states (123 atoms): 210 s on 16 vCPUs (Intel Xeon).", "HSE06-D3(BJ) single points on 3 structures in our DFT code, with a search for lower electronic states (123 atoms): 58 s on one H100.", "ωB97M-V single points on 3 structures in our DFT code, with a search for lower electronic states (123 atoms): 126 s on one H100.", "r²SCAN+rVV10 force constants by finite differences in our DFT code, 4 runs (120 to 123 atoms): 544 to 2,733 s each on 16 vCPUs (Intel Xeon).", "r²SCAN+rVV10 force constants by finite differences in our DFT code (3 atoms): 33 s on 8 vCPUs (AMD EPYC)."]}